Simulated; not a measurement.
{"formula": "Ba2Rh", "space_group": "C2/m", "property": "plasma frequency and Fermi velocity", "method": {"name": "r²SCAN+rVV10", "program": "The DFT code and BoltzTraP2 26.3.1", "known_error": "In our tests on 28 metals, its plasma frequencies missed the measured ones by 13% in the median and were mostly too high, most of all in the magnets Fe and FeSn, at 1.7 and 2.6 times the measured."}, "notes": ["BoltzTraP2 interpolated the bands from 256 irreducible k-points. The sums over the Fermi surface are at 300 K, without spin–orbit coupling. The plasma frequency is Drude's, unscreened. All electrons are taken to have one mean free path λ, which isn't calculated. Correlations that make electrons heavier are left out.", "These are the figures of the magnetic order that is given, and can change much with that order."], "caution": "The crystal's structure or ground state is in some doubt; see the notes after the results.", "structure": {"cell": {"a": 14.862, "b": 4.275, "c": 9.761, "beta": 131.83}, "sites": [["Ba", "4i", 0.0616, 0, 0.2536], ["Ba", "4i", 0.2989, 0, 0.2111], ["Rh", "4i", 0.4028, 0, 0.982]], "relaxed_in": "r²SCAN+rVV10", "starting_structure": "a calculated one from the Alexandria database"}, "values": {"plasma_frequency_eV": 2.37, "rms_fermi_velocity_1e5_m_per_s": 3.56, "resistivity_times_mean_free_path_1e-16_ohm_m2": 33.1, "lowest_plasma_frequency_eV": 1.95, "highest_plasma_frequency_eV": 2.59, "resistivity_times_mean_free_path_along_best_axis_1e-16_ohm_m2": 27.6, "resistivity_times_mean_free_path_along_worst_axis_1e-16_ohm_m2": 49.1, "spin_polarisation_of_current_percent": -12}, "ground_state": {"method": "r²SCAN+rVV10", "program": "dft", "energy_above_hull_meV_per_atom": 19, "magnetic_order": "ferromagnetic", "kind_of_order_is_decided_in_this_method": false}, "notes_on_the_results": {"notes": ["The plasma frequency is 2.59 eV along b, 2.52 at 22° from the normal to the bc plane and 1.95 at 7° from [10−1], with a root mean square of 2.37.", "The resistivity times λ is 27.6 × 10⁻¹⁶ Ω m² along b, 29.3 at 23° from the normal to the bc plane and 49.1 at 7° from [10−1], with a harmonic mean of 33.1.", "The mean plasma frequency is 1.58 eV for the majority spin and 1.77 eV for the minority spin, which add in squares. In these sums the two spins have 0.31 and 0.35 states per eV and atom, with root-mean-square velocities of 3.46 and 3.64 × 10⁵ m/s. With one relaxation time, the current's spin polarisation is 12%, in favour of the minority spin.", "The remaining notes are on the crystal's structure and ground state.", "The crystal's relaxation moved far from the starting structure.", "The magnetic order is undecided, since no order with opposed spins was tried. DFT often gives a metal weak moments that the real one lacks, so this one's may not be real."]}, "run_times": {"this_property": ["r²SCAN+rVV10 single point with band energies, 3 runs (6 atoms, 375 k-points, spin-polarised): from 28 s (bands at 104 k-points) to 38 s (bands at 320 k-points) on 16 vCPUs (AMD EPYC), summing to 1.7 min.", "BoltzTraP2, band interpolation and Boltzmann transport, 2 runs (6 atoms): 4 s (8 bands, 256 irreducible k-points) and 5 s (7 bands, 104 irreducible k-points) on 4 vCPUs (AMD EPYC).", "Together these used 28 vCPU-minutes."]}}